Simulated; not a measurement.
{"formula": "CoAl", "space_group": "Pm-3m", "property": "the elastic constants, and the bulk, shear and Young's moduli", "method": {"name": "small strains, starting from the crystal as relaxed in rev-vdW-DF2", "program": "VASP 6.6.1", "run_in": "rev-vdW-DF2", "as_run": ["VASP strained the relaxed crystal, in rev-vdW-DF2."], "in_general": "The cell is strained slightly along each independent direction, its atoms are relaxed, and the elastic constants are read from the stresses, in the ground state's own method and magnetic order. The moduli are Hill's means for a dense polycrystal at 0 K. They say how a perfect crystal gives at first, and nothing of when it yields or breaks. Our DFT code, VASP or ABINIT gives the forces and stresses, and our own scripts fit the constants to them. Outside our DFT code they also relax the atoms, and they correct VASP's stress for its cutoff."}, "notes": ["VASP strained the relaxed crystal, in rev-vdW-DF2."], "values": {"bulk_modulus_in_GPa": 187, "shear_modulus_in_GPa": 121, "Young's_modulus_in_GPa": 299}, "structure": {"cell": {"a": 2.837}, "sites": [["Co", "1a", 0, 0, 0], ["Al", "1b", 0.5, 0.5, 0.5]], "relaxed_in": "rev-vdW-DF2", "starting_structure": "a calculated one from the Open Quantum Materials Database"}, "notes_on_the_results": {"notes": ["Elastic constants in GPa (atoms relaxed under strains of about 2%): C₁₁ = 312, C₁₂ = 124, C₄₄ = 144.", "A polycrystal, by Hill's mean: bulk modulus 187 GPa, shear modulus 121 GPa, Young's modulus 299 GPa, Poisson's ratio 0.23."]}, "run_times": {"this_calculation": ["The learned potential PET-OMat, finite-difference Hessian to precondition DFT's relaxation, 2 runs (2 atoms): 1 s each on 4 vCPUs (AMD EPYC).", "VASP, rev-vdW-DF2 relaxation in a fixed cell for the elastic constants, 2 runs (2 atoms, 29×29×29 k-mesh, 1 step): 1.8 to 2.0 min each on 16 vCPUs (AMD EPYC).", "Together these used 61 vCPU-minutes."]}}